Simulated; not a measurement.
{"formula": "V2O5", "space_group": "Pmmn", "property": "the gap and the moments in a hybrid functional", "method": {"name": "a hybrid functional, starting from the crystal as relaxed in r²SCAN+rVV10", "program": "dft", "settings": {"hybrid": "r2SCANh"}, "run_in": "r²SCANh", "as_run": ["The DFT code calculated the crystal as relaxed in r²SCAN+rVV10, with no atom moved, in r²SCANh, which has 10% exact exchange at every range, with the rest of exchange and correlation from r²SCAN."], "in_general": "Bands and any moments are made self-consistent in the hybrid from the ground state's magnetic order, with atoms held and without spin–orbit coupling. The less a crystal screens, the more exact exchange it needs. In our tests against 125 nonmagnetic solids' measured gaps, HSE06 was mostly nearer where PBE0 gave under 5 eV, which averaged 0.5 too wide. PBE0 was nearer above. Beyond 6.5 eV both fell short. The DFT code gives the levels and the moments, and our own scripts find the band edges among them."}, "notes": ["The DFT code calculated the crystal as relaxed in r²SCAN+rVV10, with no atom moved, in r²SCANh, which has 10% exact exchange at every range, with the rest of exchange and correlation from r²SCAN."], "structure": {"origin_choice": 2, "cell": {"a": 3.535, "b": 11.564, "c": 4.222}, "sites": [["V", "4e", 0.25, 0.1018, 0.1118], ["O", "2a", 0.25, 0.25, 1.0064], ["O", "4e", 0.25, 0.1032, 0.4852], ["O", "4e", 0.25, 0.5687, 0.9962]], "relaxed_in": "r²SCAN+rVV10", "starting_structure": "a measured one from the Crystallography Open Database"}, "values": {"band_gap_by_r²SCANh_in_eV": 2.92}, "notes_on_the_results": {"notes": ["Band gap (r²SCANh): 2.92 eV, indirect, from a point near k = (0.47, 0, 0.5) to Γ. The least direct gap is 3.26 eV, at the zone-boundary point k = (0, 0, 0.5). r²SCAN+rVV10's own gap is 2.05 eV, and its least direct gap is 2.37 eV. Here k is in the reciprocal axes of the conventional cell."]}, "run_times": {"this_calculation": ["r²SCANh single point with band energies (14 atoms, 64 k-points, bands at 3 k-points): 20 s on 16 vCPUs (Intel Xeon)."]}}